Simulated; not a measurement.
{"material": "amorphous SiO₂/largely crystalline HfO₂ with an oxide layer of 50% Dy and 50% Gd", "family": "dipole layers between amorphous silica and largely crystalline hafnia", "design": {"dopant": "Dy", "codopant": "Gd", "share": 50}, "added_cations_1e14_per_cm2": {"Dy": 3.63, "Gd": 3.63}, "method": "Learned potentials made this structure. NEP89 quenched the two films, and PET-MAD relaxed them, and then, with every mass set to 25 u, melted the middle of the stack at 5000 K, held it at 3200 K for 4.5 ps, cooled it to 1400 K in 9 ps and then to 100 K, and relaxed it. r²SCAN in VASP at 420 eV (PAW, Γ point, dipole correction) then relaxed it for up to 12 steps, towards 0.12 eV/Å. Atoms tagged 0 stayed where the potentials put them, and those tagged 2 moved as one body. A threshold shift is the vacuum step of a blank, which is the same stack with a layer of HfO₂, less this stack's. The learned potential is poor for open 4f shells, so it melted Y in place of Dy, and only the DFT relaxation tells the two apart. There Dy is trivalent, with its 4f electrons held in the core, so their levels are left out of the gap. The learned potential is poor for open 4f shells, so it melted Y in place of Gd, and only the DFT relaxation tells the two apart. There Gd is trivalent, with its 4f electrons held in the core, so their levels are left out of the gap. Our DFT code has no PAW file of Eu, Gd or Yb with 4f in the core, so VASP calculated these cells. The undoped ones are our DFT code's.", "check_against_measurements": "This method missed its check: for six elements, differences between mean shifts were 0.32 V off, where 0.25 was allowed and predicting no change gives 0.44. That supports a large change's direction, and not its size. The other quantities are unchecked. Measured with Dy alone, in other stacks: about −0.25 V from a 1 nm cap, of which an unknown share reached the interface (Van Elshocht et al., Journal of Vacuum Science and Technology B 27, 209, 2009). Measured with Gd alone, in other stacks: about −0.35 V from a cap of unknown dose, though +0.11 V without the gate's silicon overlayer (Caraveo-Frescas et al., Applied Physics Letters, 2012).", "limits": "There is no silicon channel, gate metal or fixed charge, and the layer was put at the interface by hand. The potentials have no explicit long-range electrostatics. PET-MAD's energies favour large dipoles more than r²SCAN's do, so it probably exaggerates differences between layers. The slab's free faces can set its gap. The melt's height is fixed by an assumed volume for each oxide, which the added thickness mostly repeats.", "note": "This is one small glass. Its step scatters from glass to glass by 0.6 to 1.2 V, depending on the layer, so only the mean of many is a prediction. A state's shares are of its weight inside VASP's PAW spheres, and another division would give other shares.", "caution": "Some of these results are doubtful; see the notes after them.", "zero_of_the_shifts": "The blank only adds HfO₂ to HfO₂, which should shift nothing, yet its vacuum step lies 0.26 ± 0.05 V from that of the stack with no layer, for an unknown cause. So the zero of these shifts is unsure by about that much, and those from the blank were mostly more negative than the measured ones.", "threshold_shift_of_all_cells_V": {"mean": -0.397, "standard_error": 0.07, "cells": 128, "mean_from_the_stack_with_no_layer": -0.133}, "r2SCAN": {"vacuum_step_hafnia_less_silica_eV": -1.637, "slab_gap_eV": 4.462, "highest_filled_state_shares": {"Si": 0.0, "O": 0.94, "Hf": 0.0, "Gd": 0.03, "Dy": 0.02}, "lowest_empty_state_shares": {"Si": 0.0, "O": 0.16, "Hf": 0.73, "Gd": 0.03, "Dy": 0.08}, "threshold_shift_V": -0.229, "largest_force_left_eV_per_angstrom": 0.321, "dopants": {"Dy": {"effective_coordination_number": 4.96, "oxygen_bond_angstrom": 2.251, "share_of_its_oxygens_on_Si": 0.55, "share_of_its_oxygens_on_Hf": 0.45}, "Gd": {"effective_coordination_number": 4.8, "oxygen_bond_angstrom": 2.274, "share_of_its_oxygens_on_Si": 0.67, "share_of_its_oxygens_on_Hf": 0.39}}, "Si_O_Si_bridges": 41, "oxygens_on_one_Si": 14, "O_O_bonds": 0}, "structure_from_the_learned_potentials": {"cell_angstrom": [10.5, 10.5, 29.0], "elements": "Si O O O O Si O Si O O O O O O O O Si O O O O Si Si O Si Si Si Si O O O O O O O O O Si O O O Si Si O O O Si O Si Si Si Si O O Si O O O O O O O Si Si O O Si Si O Si O O O O O O O Hf O O O O O O Hf Hf Hf Hf Hf Hf Hf O O Hf Hf Hf Hf Hf Hf Hf Hf Hf Hf O O O O O Hf O O O Hf O O Hf O O O O O O O O O O O O O Hf O O Hf O O O O O Hf O O O O O O Gd Dy Gd O Dy O O Dy O O Dy O O O Gd O Gd O O", "tags": "00000110011001011111111110001000100000011011111001110100100101001111111022111212111212111222212111111221221221112122111222122212221122221112211211111111111111111111", "positions_angstrom": [[9.438, 1.567, 7.247], [3.667, 6.087, 7.406], [10.252, 8.343, 5.626], [7.912, 2.169, 7.4], [0.241, 3.894, 8.528], [0.759, 6.867, 11.466], [4.654, 0.431, 14.045], [0.986, 3.529, 7.154], [6.335, 0.138, 7.161], [7.039, 5.235, 12.073], [7.702, 0.664, 10.31], [3.45, 8.221, 8.93], [4.907, 9.695, 5.269], [1.278, 2.201, 10.61], [9.073, 8.654, 8.126], [1.386, 2.88, 13.211], [3.776, 7.339, 15.692], [6.583, 3.094, 10.958], [0.682, 5.415, 10.736], [2.883, 1.054, 12.215], [2.232, 7.207, 12.012], [8.644, 10.082, 11.069], [8.473, 9.779, 14.172], [10.393, 7.076, 15.436], [10.082, 4.89, 9.63], [6.342, 1.71, 7.516], [2.511, 9.424, 8.339], [1.383, 8.343, 5.83], [10.212, 6.931, 12.738], [2.467, 2.821, 7.277], [5.47, 8.047, 7.21], [5.261, 2.635, 6.7], [8.346, 2.954, 12.914], [9.355, 0.16, 6.466], [1.267, 4.969, 6.48], [10.402, 2.577, 6.391], [9.43, 6.233, 8.866], [3.481, 10.419, 5.681], [10.253, 1.352, 8.641], [1.817, 10.361, 9.437], [5.231, 6.361, 9.376], [2.72, 5.62, 6.16], [4.239, 0.256, 12.502], [8.942, 4.133, 10.5], [5.739, 1.783, 9.018], [8.255, 10.167, 12.627], [2.267, 2.554, 11.888], [7.583, 8.795, 5.881], [6.082, 9.27, 6.346], [6.355, 1.54, 10.478], [3.59, 7.771, 12.7], [9.425, 7.79, 9.43], [2.229, 6.995, 5.396], [10.171, 0.087, 10.918], [9.071, 9.065, 6.537], [2.196, 9.582, 5.111], [9.97, 10.205, 14.693], [1.453, 8.596, 7.436], [3.56, 4.339, 5.493], [8.429, 8.55, 10.518], [3.37, 10.364, 7.321], [0.332, 7.895, 10.276], [4.518, 7.212, 8.218], [3.714, 2.834, 6.18], [7.353, 0.064, 15.033], [2.054, 3.026, 16.178], [9.413, 6.912, 14.159], [7.868, 3.87, 11.702], [3.403, 3.639, 11.527], [0.651, 0.898, 9.906], [5.402, 0.816, 11.523], [3.457, 1.497, 5.25], [0.352, 9.82, 21.863], [3.856, 2.046, 22.071], [9.134, 8.706, 20.213], [0.31, 8.737, 18.139], [5.638, 0.695, 19.971], [7.355, 0.574, 23.451], [5.592, 3.43, 20.176], [7.351, 9.82, 21.864], [4.098, 0.706, 17.913], [3.968, 3.325, 18.095], [2.111, 3.448, 20.14], [5.603, 6.98, 23.882], [7.481, 4.759, 19.717], [3.854, 0.572, 23.45], [9.088, 2.126, 18.48], [7.382, 10.008, 19.723], [2.159, 7.326, 18.652], [2.103, 8.411, 22.347], [9.104, 3.164, 22.367], [9.102, 4.538, 23.836], [2.105, 1.724, 23.887], [9.178, 7.353, 18.683], [5.604, 8.41, 22.347], [0.38, 10.136, 19.722], [2.232, 1.684, 17.718], [5.71, 2.118, 18.469], [5.496, 7.499, 18.49], [3.826, 4.645, 19.715], [3.883, 10.13, 19.792], [7.353, 5.83, 23.461], [3.853, 5.831, 23.461], [5.642, 8.668, 20.19], [9.103, 6.979, 23.882], [5.602, 9.785, 23.814], [8.122, 5.867, 17.77], [2.101, 4.538, 23.836], [5.604, 3.162, 22.368], [3.85, 6.122, 18.243], [8.277, 8.126, 14.207], [0.264, 0.999, 18.042], [0.353, 5.83, 23.46], [7.381, 0.808, 18.104], [3.851, 4.57, 21.882], [0.354, 0.574, 23.45], [10.484, 3.641, 18.14], [7.378, 8.448, 18.296], [8.562, 5.586, 14.544], [0.352, 4.572, 21.88], [5.603, 4.539, 23.835], [7.354, 4.572, 21.881], [1.974, 8.681, 20.218], [0.354, 2.049, 22.071], [9.106, 9.783, 23.815], [2.102, 6.98, 23.88], [2.161, 0.692, 19.659], [3.854, 7.294, 22.065], [0.352, 7.293, 22.063], [9.104, 8.409, 22.347], [2.132, 5.918, 20.065], [9.112, 3.358, 20.22], [2.105, 3.163, 22.367], [9.104, 1.722, 23.889], [7.353, 7.293, 22.064], [7.355, 2.048, 22.072], [9.146, 5.964, 20.129], [7.378, 3.365, 18.244], [0.432, 4.713, 19.791], [5.606, 1.723, 23.889], [2.104, 9.785, 23.815], [2.423, 7.559, 16.559], [5.857, 5.941, 19.688], [3.849, 9.819, 21.862], [3.302, 8.086, 14.297], [7.408, 2.416, 14.805], [9.718, 4.967, 16.507], [0.882, 9.047, 15.997], [9.116, 0.695, 19.965], [5.288, 10.421, 15.947], [4.28, 5.856, 15.352], [1.982, 0.416, 16.135], [4.159, 3.727, 15.821], [3.81, 8.639, 18.495], [0.388, 6.192, 18.184], [5.007, 5.013, 10.99], [5.938, 3.984, 14.513], [5.65, 2.085, 16.338], [9.284, 2.79, 15.91], [0.618, 1.879, 14.876], [4.734, 6.636, 12.574], [6.356, 5.956, 14.051], [4.034, 9.188, 12.093], [5.125, 8.084, 16.31]]}, "structure_after_r2SCAN": {"cell_angstrom": [10.5, 10.5, 29.0], "elements": "Si O O O O Si O Si O O O O O O O O Si O O O O Si Si O Si Si Si Si O O O O O O O O O Si O O O Si Si O O O Si O Si Si Si Si O O Si O O O O O O O Si Si O O Si Si O Si O O O O O O O Hf O O O O O O Hf Hf Hf Hf Hf Hf Hf O O Hf Hf Hf Hf Hf Hf Hf Hf Hf Hf O O O O O Hf O O O Hf O O Hf O O O O O O O O O O O O O Hf O O Hf O O O O O Hf O O O O O O Gd Dy Gd O Dy O O Dy O O Dy O O O Gd O Gd O O", "tags": "00000110011001011111111110001000100000011011111001110100100101001111111022111212111212111222212111111221221221112122111222122212221122221112211211111111111111111111", "positions_angstrom": [[9.438, 1.567, 7.247], [3.667, 6.087, 7.406], [10.252, 8.343, 5.626], [7.912, 2.169, 7.4], [0.241, 3.894, 8.528], [0.958, 6.866, 11.328], [4.912, 0.384, 13.903], [0.986, 3.529, 7.154], [6.335, 0.138, 7.161], [7.146, 5.155, 12.071], [7.626, 0.57, 10.417], [3.45, 8.221, 8.93], [4.907, 9.695, 5.269], [1.374, 2.167, 10.613], [9.073, 8.654, 8.126], [1.337, 3.143, 13.116], [4.086, 7.089, 15.367], [6.628, 3.074, 10.923], [0.752, 5.403, 10.663], [2.823, 1.18, 12.542], [2.49, 7.104, 11.764], [8.678, 10.042, 11.108], [8.72, 9.59, 14.196], [10.765, 6.929, 15.356], [10.102, 4.894, 9.611], [6.342, 1.71, 7.516], [2.511, 9.424, 8.339], [1.383, 8.343, 5.83], [10.538, 7.021, 12.67], [2.467, 2.821, 7.277], [5.47, 8.047, 7.21], [5.261, 2.635, 6.7], [8.437, 2.784, 12.795], [9.355, 0.16, 6.466], [1.267, 4.969, 6.48], [10.402, 2.577, 6.391], [9.43, 6.233, 8.866], [3.481, 10.419, 5.681], [10.253, 1.352, 8.641], [1.823, 10.36, 9.44], [5.254, 6.36, 9.362], [2.72, 5.62, 6.16], [4.213, 0.313, 12.478], [8.999, 4.1, 10.476], [5.752, 1.783, 9.001], [8.382, 10.042, 12.683], [2.29, 2.666, 11.886], [7.583, 8.795, 5.881], [6.082, 9.27, 6.346], [6.33, 1.533, 10.464], [3.754, 7.791, 12.518], [9.482, 7.788, 9.41], [2.229, 6.995, 5.396], [10.177, 0.119, 10.917], [9.071, 9.065, 6.537], [2.196, 9.582, 5.111], [10.266, 10.004, 14.601], [1.453, 8.596, 7.436], [3.56, 4.339, 5.493], [8.52, 8.512, 10.541], [3.37, 10.364, 7.321], [0.444, 7.896, 10.172], [4.518, 7.212, 8.218], [3.714, 2.834, 6.18], [7.596, -0.195, 15.093], [2.549, 2.741, 15.962], [9.774, 6.8, 14.081], [7.942, 3.781, 11.665], [3.499, 3.646, 11.492], [0.667, 0.907, 9.898], [5.184, 0.934, 11.371], [3.457, 1.497, 5.25], [0.934, 9.585, 21.568], [4.438, 1.811, 21.776], [9.698, 8.469, 19.933], [0.889, 8.499, 17.928], [6.219, 0.431, 19.734], [7.937, 0.338, 23.157], [6.168, 3.202, 19.908], [7.933, 9.584, 21.57], [4.628, 0.536, 17.812], [4.47, 3.113, 17.907], [2.668, 3.205, 19.869], [6.185, 6.745, 23.588], [8.057, 4.529, 19.424], [4.436, 0.337, 23.156], [9.654, 1.905, 18.17], [7.95, 9.783, 19.438], [2.725, 7.091, 18.393], [2.685, 8.176, 22.053], [9.686, 2.929, 22.072], [9.684, 4.303, 23.542], [2.687, 1.488, 23.592], [9.751, 7.125, 18.407], [6.186, 8.175, 22.052], [0.93, 9.907, 19.454], [2.774, 1.473, 17.548], [6.267, 1.875, 18.251], [6.069, 7.26, 18.192], [4.396, 4.435, 19.456], [4.444, 9.861, 19.521], [7.935, 5.595, 23.167], [4.435, 5.596, 23.166], [6.178, 8.405, 19.897], [9.685, 6.744, 23.588], [6.184, 9.55, 23.519], [8.685, 5.624, 17.527], [2.683, 4.303, 23.541], [6.186, 2.927, 22.073], [4.42, 5.884, 17.943], [8.552, 7.929, 14.205], [0.823, 0.745, 17.732], [0.935, 5.594, 23.166], [7.936, 0.621, 17.881], [4.433, 4.335, 21.587], [0.936, 0.338, 23.156], [11.064, 3.412, 17.881], [7.93, 8.212, 18.02], [9.015, 5.406, 14.34], [0.934, 4.336, 21.586], [6.185, 4.303, 23.541], [7.936, 4.337, 21.586], [2.615, 8.442, 19.939], [0.936, 1.814, 21.777], [9.688, 9.548, 23.52], [2.684, 6.744, 23.586], [2.689, 0.428, 19.427], [4.436, 7.059, 21.771], [0.934, 7.058, 21.769], [9.686, 8.174, 22.053], [2.715, 5.672, 19.786], [9.671, 3.128, 19.928], [2.687, 2.927, 22.072], [9.686, 1.487, 23.594], [7.935, 7.058, 21.77], [7.937, 1.813, 21.778], [9.707, 5.738, 19.851], [7.923, 3.137, 17.954], [0.997, 4.487, 19.51], [6.188, 1.488, 23.595], [2.686, 9.55, 23.521], [2.839, 7.282, 16.363], [6.426, 5.704, 19.376], [4.431, 9.584, 21.568], [3.434, 8.011, 14.14], [7.786, 2.22, 14.791], [10.243, 4.744, 16.243], [1.38, 8.897, 15.768], [9.691, 0.455, 19.658], [5.404, 10.204, 15.785], [4.413, 5.61, 14.884], [2.751, 0.114, 16.013], [4.606, 3.612, 15.723], [4.416, 8.438, 18.121], [0.954, 5.96, 17.955], [5.107, 5.055, 10.993], [6.53, 4.031, 14.785], [5.993, 1.829, 16.161], [9.785, 2.53, 15.777], [1.12, 1.683, 14.64], [5.015, 6.794, 12.435], [6.728, 6.005, 14.052], [3.918, 9.291, 11.988], [5.544, 7.711, 15.862]]}, "notes_on_the_results": {"known_limit": "Where our DFT code holds a lanthanide's 4f shell in the core, it uses pslibrary's PAW files with an added f projector. That projector was set by agreement with VASP, so a repeat in VASP isn't wholly independent. "}, "run_times": ["melt and quench of 2 cells with the learned potential PET-MAD, 64 runs (164 atoms): 2,118 to 5,476 s each on 4 vCPUs (AMD EPYC, Intel Xeon).", "r²SCAN relaxation in VASP, 128 runs (164 atoms): 1,031 to 5,583 s each on 16 vCPUs (AMD EPYC, Intel Xeon).", "HSE06 single point in VASP, 4 runs (164 atoms): 1,487 to 2,239 s each on 16 vCPUs (AMD EPYC)."]}